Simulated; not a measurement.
{"formula": "Ga2Te3", "space_group": "Imm2", "property": "Seebeck coefficient against doping and temperature", "of": {"carriers": "holes"}, "method": {"name": "Boltzmann equation at a constant relaxation time, on r²SCAN's bands with spin–orbit coupling and without rVV10", "program": "The DFT code and BoltzTraP2 26.3.1", "known_error": "In our tests on 18 doped crystals with gaps under 1 eV in r²SCAN, it missed 76 measured coefficients by 24 μV/K in the median, and nine in ten by under 100."}, "notes": ["BoltzTraP2 interpolated the bands from 606 k-points that symmetry leaves distinct, and misses further points near the edges by about 1 meV.", "The undoped values hang on the gap, and the coefficient above all on the assumption that electrons and holes have the same relaxation time. At 300 K they hold only for a perfect crystal, since a real one's defects can outnumber so few carriers. At 300 K the coefficient can be tens of μV/K off, since the sums count no state over 18 kT from the Fermi level.", "Each mass is that of one parabolic band with as many holes and the same conductivity or Seebeck coefficient. Those are of the holes alone, and count the undoped crystal's own among them.", "While one sign of carrier conducts, the coefficient depends on how the relaxation time changes with energy, and not on its length. The second set of values has scattering in proportion to the density of states, which in doped crystals missed measurements by more, nearly always falling short, and sometimes had the wrong sign.", "The highest power factor is sought among the dopings of 10¹⁷ to 10²¹ per cm³ that give the coefficient the carriers' own sign, and leave the Fermi level within 0.5 eV of the gap.", "Doping only moves the Fermi level in the static crystal's bands, which is crude at 10²¹ per cm³. Phonon drag and polarons are left out, and whether the crystal can be so doped or so heated isn't calculated.", "The remaining notes are on the crystal's structure and ground state.", "Without spin–orbit coupling, a narrow gap in r²SCAN+rVV10 of a compound of Sb, Te, Hg or Tl can be too wide as well as too narrow."], "caution": "Some of these results are doubtful; see the notes after them.", "values": {"net_doping_per_cm3": [1e+18, 1e+19, 1e+20, 1e+21], "seebeck_coefficient_microvolt_per_K": {"300 K": [544, 346, 152, 24], "600 K": [298, 403, 212, 49], "900 K": [-110, 177, 244, 72]}, "seebeck_coefficient_with_scattering_by_density_of_states_microvolt_per_K": {"300 K": [518, 322, 138, 7], "600 K": [206, 382, 193, 20], "900 K": [-94, 160, 220, 40]}, "seebeck_coefficient_by_axis_microvolt_per_K": {"a": {"300 K": [545, 347, 152, 24], "600 K": [399, 406, 212, 51], "900 K": [33, 269, 248, 76]}, "b": {"300 K": [507, 311, 138, 31], "600 K": [-475, 341, 216, 59], "900 K": [-517, -445, 198, 95]}, "c": {"300 K": [542, 344, 151, 19], "600 K": [105, 396, 209, 35], "900 K": [-265, 20, 232, 52]}}, "conductivity_over_relaxation_time_1e18_per_ohm_m_s": {"300 K": [0.05, 0.5, 4.9, 36], "600 K": [0.071, 0.47, 4.6, 35], "900 K": [0.62, 0.7, 4.2, 33]}, "conductivity_over_relaxation_time_by_axis_1e18_per_ohm_m_s": {"a": {"300 K": [0.12, 1.2, 12, 88], "600 K": [0.16, 1.1, 11, 86], "900 K": [1.1, 1.5, 10, 82]}, "b": {"300 K": [0.002, 0.02, 0.16, 1.5], "600 K": [0.009, 0.017, 0.15, 1.4], "900 K": [0.2, 0.11, 0.16, 1.4]}, "c": {"300 K": [0.027, 0.27, 2.7, 18], "600 K": [0.047, 0.25, 2.4, 17], "900 K": [0.52, 0.46, 2.2, 16]}}, "undoped_seebeck_coefficient_microvolt_per_K": {"300 K": -288, "600 K": -179, "900 K": -148}, "undoped_seebeck_coefficient_with_scattering_by_density_of_states_microvolt_per_K": {"300 K": -605, "600 K": -242, "900 K": -125}, "undoped_seebeck_coefficient_by_axis_microvolt_per_K": {"a": {"300 K": -16, "600 K": -12, "900 K": -6}, "b": {"300 K": -980, "600 K": -632, "900 K": -517}, "c": {"300 K": -619, "600 K": -368, "900 K": -292}}, "undoped_conductivity_over_relaxation_time_1e18_per_ohm_m_s": {"300 K": 0.00011, "600 K": 0.062, "900 K": 0.63}, "undoped_conductivity_over_relaxation_time_by_axis_1e18_per_ohm_m_s": {"a": {"300 K": 0.0002, "600 K": 0.11, "900 K": 1.1}, "b": {"300 K": 2.9e-05, "600 K": 0.018, "900 K": 0.22}, "c": {"300 K": 0.0001, "600 K": 0.055, "900 K": 0.55}}, "undoped_carriers_of_each_sign_per_cm3": {"300 K": 790000000000000.0, "600 K": 4.7e+17, "900 K": 5.3e+18}, "fermi_level_below_the_valence_band_top_eV": {"300 K": [-0.1, -0.04, 0.04, 0.28], "600 K": [-0.24, -0.13, 0.0, 0.27], "900 K": [-0.28, -0.22, -0.05, 0.26]}, "conductivity_mass_in_electron_masses": {"300 K": [0.57, 0.57, 0.57, 0.78], "600 K": [0.6, 0.6, 0.61, 0.81], "900 K": [0.65, 0.65, 0.67, 0.86]}, "seebeck_mass_in_electron_masses": {"300 K": [1.5, 1.5, 1.3, 0.78], "600 K": [1.2, 1.2, 1.1, 0.82], "900 K": [1.1, 1.1, 1.0, 0.83]}, "highest_power_factor_over_relaxation_time_1e10_W_per_m_K2_s": {"300 K": 11, "600 K": 21, "900 K": 30}, "doping_at_that_power_factor_per_cm3": {"300 K": 8e+19, "600 K": 2e+20, "900 K": 3e+20}, "seebeck_coefficient_at_that_power_factor_microvolt_per_K": {"300 K": 168, "600 K": 173, "900 K": 171}, "gap_of_these_bands_eV": 0.55}, "structure": {"cell": {"a": 4.155, "b": 12.533, "c": 6.013}, "sites": [["Ga", "4d", 0, 0.1613, 0], ["Te", "2a", 0, 0, 0.2603], ["Te", "4d", 0, 0.3439, 0.2208]], "relaxed_in": "r²SCAN+rVV10", "starting_structure": "a calculated one from the Materials Project"}, "ground_state": {"method": "r²SCAN+rVV10", "program": "dft", "energy_above_hull_meV_per_atom": 11, "magnetic_order": "none"}, "notes_on_the_results": {"notes": ["The undoped crystal's own electrons and holes change the coefficient by 10 μV/K or more up to 10¹⁸ per cm³ at 600 K and up to 10¹⁹ at 900 K, and the second set's often at heavier doping and lower temperature too. Those values, of which some even have their sign reversed, hang on the gap, and on giving electrons and holes the same relaxation time. r²SCAN usually makes a gap too narrow. HSE06 gives these bands a gap of 0.92 eV.", "The bands have a gap of 0.55 eV, against a gap of 0.54 eV without spin–orbit coupling.", "Within 0.3 eV of their top, the valence bands have maxima at Γ (one valley) and at the zone-boundary point k = (0, 1, 0) (one valley). Here k is in the reciprocal axes of the conventional cell. Valleys with a barrier of under 15 meV between them count as one.", "The values without an axis are for grains of all orientations side by side. It can conduct under 5% as well along b as it does at best, so the coefficient there is of little use, and a few carriers of the other sign can set it.", "The remaining notes are on the crystal's structure and ground state.", "The crystal lies 11 meV per atom above another structure of this formula, one from the Materials Project in space group Cc."]}, "run_times": {"this_property": ["r²SCAN single point, 2 runs (5 atoms): 10 s (64 k-points) and 16 s (243 k-points) on 4 vCPUs (AMD EPYC).", "r²SCAN single point with band energies, 2 runs (5 atoms, 135 k-points): 12 s (bands at 28 k-points) and 20 s (bands at 164 k-points) on 4 vCPUs (AMD EPYC).", "r²SCAN+SOC single point with band energies, 4 runs (5 atoms, 135 k-points): from 11 s (bands at 50 k-points) to 30 s (bands at 200 k-points) on 16 vCPUs (AMD EPYC), summing to 90 s.", "BoltzTraP2, band interpolation and Boltzmann transport (5 atoms, 10 bands, 606 irreducible k-points): 18 s on 4 vCPUs (Intel Xeon).", "BoltzTraP2, band interpolation and search for valleys (5 atoms, 10 bands, 606 irreducible k-points): 17 s on 4 vCPUs (Intel Xeon).", "Together these used 30 vCPU-minutes."]}}